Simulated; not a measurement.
{"material": "3 layers of WS₂, stacked as AbA BcB CaC, with added electrons or holes", "series": ["3 layers of WS₂, stacked as AbA BcB CaC: the density of added electrons changes"], "method": "Plane-wave PAW DFT in VASP, for free-standing layers, in r²SCAN+rVV10, rev-vdW-DF2, rev-vdW-DF2 with spin–orbit coupling and LDA at 380 eV and 27×27 k-points. Each method's structures were relaxed with no field or carriers, and their atoms are held, so only the electrons respond. Electrons are added, or for a negative density taken away, with Fermi–Dirac fillings at 300 K and a truncated Coulomb interaction. So their field is the same on both sides, as between two distant, equal gates. A point is null where that field would pull the electrons out into the vacuum. Energies are the electrons' free energies. There is no magnetism, and spin–orbit coupling only where it's named, though it can decide which valleys the carriers fill. VASP's BRMIX warning comes at the first mixing, since the runs start from neutral atoms. With added electrons, the band edge is also sought between the k-points, every 0.02 Å⁻¹ along the lines of symmetry. Each layer's type of structure is assumed, and it may never have been made in that form. The FFT grids are set by hand, so that compared runs share them, and VASP warns wherever one is under its accurate size.", "definitions": "A stacking's letters are its planes' sites from the bottom, with capitals for the anions and a space between layers. The potential's step is the electrostatic potential in the vacuum above less that below, and so is positive where the dipole points up. With carriers, each side's sloping potential is carried on to the plane midway between the outermost atoms. Each list runs over the stated points.", "known_errors": ["Against measurements, r²SCAN+rVV10's mean absolute error, as a share of their mean, is 38% for the steps of MoS₂'s and WSe₂'s bilayers with up to 5×10¹² carriers/cm² (Deb et al., arXiv:2206.12215; 9 values, mostly too high; 82% in changes between like cases, with 8 of 13 the right way; mark missed). The marks are our own, and were set beforehand. In rev-vdW-DF2 with spin–orbit coupling the error is 52%, with 13 of those changes the right way. Those devices had one gate, where this calculation has two, and their authors warn that the probe underestimates the step under a gate.", "With the atoms held, the lattice's own response is missing."], "added_electrons_1e13_per_cm2": [-3, -1, -0.3, 0, 0.3, 1, 3], "stack": {"potential's_step_mV": {"r²SCAN+rVV10": [-50.1, -85.2, -100.8, -107.9, -81.0, -46.7, -18.4], "rev-vdW-DF2": [-63.7, -100.0, -115.3, -122.2, -108.5, -81.4, -32.2], "rev-vdW-DF2 with spin–orbit coupling": [-62.6, -99.2, -114.5, -121.5, -106.4, -76.9, -26.0], "LDA": [-99.1, -137.3, -152.4, -159.2, -145.8, -118.1, -60.9]}, "carriers'_share_on_each_layer_from_the_bottom": {"r²SCAN+rVV10": [[0.21, 0.49, 0.3], [0.18, 0.54, 0.28], [0.16, 0.56, 0.28], null, [0.55, 0.33, 0.12], [0.48, 0.33, 0.19], [0.44, 0.27, 0.29]], "rev-vdW-DF2": [[0.19, 0.51, 0.3], [0.17, 0.55, 0.28], [0.16, 0.57, 0.28], null, [0.41, 0.43, 0.16], [0.4, 0.42, 0.18], [0.39, 0.38, 0.23]], "rev-vdW-DF2 with spin–orbit coupling": [[0.19, 0.51, 0.3], [0.16, 0.55, 0.28], [0.16, 0.57, 0.28], null, [0.42, 0.43, 0.15], [0.42, 0.41, 0.17], [0.4, 0.37, 0.23]], "LDA": [[0.17, 0.53, 0.3], [0.16, 0.56, 0.29], [0.15, 0.57, 0.28], null, [0.42, 0.43, 0.15], [0.42, 0.42, 0.17], [0.41, 0.39, 0.21]]}, "Fermi_level_over_the_carriers'_band_edge_meV": {"r²SCAN+rVV10": [-94.0, -21.0, 22.0, null, -50.0, -20.0, 16.0], "rev-vdW-DF2": [-91.0, -20.0, 23.0, null, -68.0, -35.0, 0.0], "rev-vdW-DF2 with spin–orbit coupling": [-91.0, -20.0, 23.0, null, -46.0, -10.0, 34.0], "LDA": [-99.0, -23.0, 20.0, null, -66.0, -33.0, 3.0]}}, "r²SCAN+rVV10_structure_of_the_stack": {"cell_A": [[2.7482, -1.5867, 0.0], [2.7482, 1.5867, 0.0], [0.0, 0.0, 30.0]], "fractional_positions": {"S": "0.0000 0.0000 0.2392; 0.0000 0.0000 0.3435; 0.3333 0.3333 0.4478; 0.3333 0.3333 0.5522; 0.6667 0.6667 0.6565; 0.6667 0.6667 0.7608", "W": "0.3333 0.3333 0.2914; 0.6667 0.6667 0.5000; 0.0000 0.0000 0.7086"}}, "run_times": ["r²SCAN+rVV10 relaxation in VASP, 2 runs (3 atoms): 62 to 94 s each on 8 vCPUs (AMD EPYC).", "r²SCAN+rVV10 relaxation in VASP (9 atoms): 337 s on 16 vCPUs (AMD EPYC).", "r²SCAN+rVV10 single point with carriers in VASP, 4 runs (9 atoms): 159 to 192 s each on 32 vCPUs (AMD EPYC).", "r²SCAN+rVV10 single point and bands with carriers in VASP, 3 runs (9 atoms): 333 to 571 s each on 32 vCPUs (AMD EPYC, Intel Xeon).", "rev-vdW-DF2 relaxation in VASP, 2 runs (3 to 9 atoms): 80 to 210 s each on 8 vCPUs (AMD EPYC).", "rev-vdW-DF2 single point with carriers in VASP, 4 runs (9 atoms): 61 to 128 s each on 32 vCPUs (AMD EPYC, Intel Xeon).", "rev-vdW-DF2 single point and bands with carriers in VASP, 3 runs (9 atoms): 162 to 185 s each on 32 vCPUs (AMD EPYC, Intel Xeon).", "rev-vdW-DF2 single point with carriers and spin–orbit coupling in VASP, 4 runs (9 atoms): 623 to 699 s each on 32 vCPUs (AMD EPYC).", "rev-vdW-DF2 single point and bands with carriers and spin–orbit coupling in VASP, 3 runs (9 atoms): 780 to 1,311 s each on 32 vCPUs (AMD EPYC, Intel Xeon).", "LDA relaxation in VASP, 2 runs (3 to 9 atoms): 35 to 153 s each on 8 vCPUs (AMD EPYC, Intel Xeon).", "LDA single point with carriers in VASP, 4 runs (9 atoms): 66 to 114 s each on 32 vCPUs (AMD EPYC).", "LDA single point and bands with carriers in VASP, 3 runs (9 atoms): 127 to 251 s each on 32 vCPUs (AMD EPYC, Intel Xeon)."]}